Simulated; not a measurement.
{"formula": "GdCoO3", "space_group": "Pnma", "property": "refractive index and optical absorption", "method": {"name": "r²SCAN+U by independent particles, moved to HSE06's gap, without excitons, local fields, phonons or spin–orbit coupling", "program": "dft", "known_error": "In our test on pyrite, in which so large a shift was set by d levels, this method put the edge of absorption over 1 eV too high."}, "notes": ["In a magnet one shift for all transitions is crude, and those within an ion's own shell, which colour many such crystals, are missing. r²SCAN+U misplaces the f levels of Gd, so the transitions from or to them are unreliable.", "The onsets share the error of HSE06's gap. In our tests on eight compounds of Cr, Fe, Co or Ni without moments, HSE06's gap was always wider than the measured one, by 0.5 to 2.3 eV, about as much as it lay above plain r²SCAN's.", "The remaining notes are on the crystal's structure and ground state.", "In our tests on oxides, the gap in r²SCAN with a U missed measured ones by 0.5 eV on average, and was about as often too wide as too narrow.", "r²SCAN+U can choose the wrong magnetic order, or give one to a crystal that really has none."], "caution": "Some of these results are doubtful; see the notes after them.", "structure": {"cell": {"a": 5.413, "b": 7.458, "c": 5.245}, "sites": [["Gd", "4c", 0.0578, 0.25, 0.486], ["Co", "4a", 0, 0, 0], ["O", "4c", 0.4785, 0.25, 0.5879], ["O", "8d", 0.2062, 0.546, 0.7026]], "relaxed_in": "r²SCAN+U (U = 2.3 eV on Co)", "starting_structure": "a guess, made by putting other elements into another crystal's structure, and relaxing or resizing it with learned potentials"}, "values": {"refractive_index_at_long_wavelengths": 2.37, "electronic_permittivity": 5.62, "refractive_index_at_589_nm": 2.49, "refractive_index_at_589_nm_by_polarisation": {"along a": 2.51, "along b": 2.49, "along c": 2.48}, "birefringence_at_long_wavelengths": 0.025, "birefringence_at_589_nm": 0.034, "abbe_number": 14, "onset_of_direct_absorption_at_1_per_μm_eV": 3.39, "onset_above_band_gap_eV": 0.37, "onset_of_direct_absorption_at_10_per_μm_eV": 3.56, "direct_absorption_at_589_nm_per_μm": 0, "efficiency_of_an_ideal_solar_cell_0.5_μm_thick_by_direct_absorption_percent": 1.7}, "ground_state": {"method": "r²SCAN+U", "program": "dft", "energy_above_hull_meV_per_atom": 0, "magnetic_order": "ferrimagnetic", "kind_of_order_is_decided_in_this_method": false}, "notes_on_the_results": {"notes": ["The shift to HSE06's gap, of 1.29 eV, is probably set by d or f levels. It would then be false for the other transitions, and this spectrum far from the real one.", "Every transition is moved up by 1.29 eV, which makes the least direct gap 3.09 eV, as in HSE06. The band gap in HSE06 is 3.02 eV, and without phonons nothing is absorbed between the two.", "The transition across r²SCAN+U's least direct gap, at Γ, is forbidden or nearly so: its Kane energy 2|p|²/m is under 0.01 eV. The first transition at that point whose mean Kane energy is 1 eV or more lies 0.59 eV higher.", "Direct absorption that is under 1 per μm, but can still matter in a thick piece, begins at the least direct gap of 3.09 eV.", "The polarisations' onsets lie close together: their spread, from where one reaches 1 per μm to where all do, is 0.07 eV.", "Up to 10 eV, the mean ε₂, smoothed by 0.1 eV, has peaks of 6.9 at 4.3 eV and 4.1 at 7.4 eV.", "Sunlight (AM1.5G) offers 1.7 mA/cm² above the band gap of 3.02 eV, of which a film 500 nm thick on a mirror, with no reflection at its front, absorbs 0.7 by direct transitions. With only the radiative loss of a perfect absorber with that gap, a film's efficiency would be 1.7%.", "If this gap lies between the filled and the empty d levels of Co, HSE06 may overstate it, since in pyrite it sets such levels over 1 eV farther apart than GW does (Zhang and Jiang, 2021, Front. Chem. 9, 747972). The onsets would then be too high, and the index too low.", "The remaining notes are on the crystal's structure and ground state.", "Learned potentials relaxed some other structures of this formula and put them higher, and DFT didn't calculate them, so one may still be lower.", "The magnetic order is undecided, since the lowest states are too close to rank with confidence.", "The gap depends on the order: in r²SCAN+U and on the same k-points, another state, with opposed spins and no net moment, has a gap that is 0.25 eV wider."]}, "run_times": {"this_property": ["HSE06 single point with band energies (20 atoms, 32 k-points, bands at 1 k-point, spin-polarised): 5.7 min on 16 vCPUs (Intel Xeon).", "r²SCAN+U single point with independent-particle optics (20 atoms, 200 k-points, 100-point k-mesh for the optics, 232 bands, k·p interpolation between the k-points, spin-polarised): 4.0 min on 16 vCPUs (Intel Xeon).", "r²SCAN+U single point with independent-particle optics (20 atoms, 200 k-points, 1 k-point for the optics, 95 empty bands, spin-polarised): 10 min on 16 vCPUs (Intel Xeon).", "Together these used 5.2 vCPU-hours."]}}